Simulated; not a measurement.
{"material": "P6₃/mmc Ti₂AlC(0001) on P4₂/n Hf₃Ge(110)", "family": "joints between two conductors", "design": {"substrate": "Hf3Ge", "film": "Ti2AlC", "fit": 1}, "method": "One abrupt interface between two stoichiometric slabs in vacuum, at 0 K, with the film strained to the substrate. Indices are on the axes of each space group's standard setting. Each crystal was relaxed beforehand in r²SCAN+rVV10 in VASP. The learned potential PET-MAD ranked its faces and endings, and with D3 chose the arrangement, and but for magnetic metals and some other magnets set the film's thinning and inner displacements and each slab's far face, which DFT holds as they are. r²SCAN+rVV10 in our DFT code (PAW, 480 eV, dipole correction) relaxed up to 6 Å on each side of the interface, and the same atoms of each slab alone, for up to three pairs of endings. The values are those of the pair with the highest work of separation less the cost of its two cuts, which is the potential's less what the bare slabs gain in DFT.", "check_against_measurements": {"summary": "The works were compared with published values for 30 pairs. The 6 pairs of solid elements, whose values rest on estimated surface energies, were 0.27 J/m² off (root mean square), but the 24 of a metal on a carbide, nitride or boride, mostly measured as liquid drops and then raised by 28% (the median by which the solid metals' calculated surface energies exceed their liquids' measured surface tensions), were 1.3 J/m² too high on average, and their differences hardly beat predicting none (1.15 against 1.26 J/m²). The work functions of 41 faces, nearly all of elements, were 0.31 eV off, and 0.11 eV too low on average. Works between other compounds, and the distance, are unchecked. About a fifth of the library was added after this comparison: most of its magnets, ordered alloys and semimetals, every crystal of over 24 atoms, and those with Pr, Nd or a noble gas.", "properties": {"work of separation": {"bar": "missed, with an error in a change of 1.18 J/m², against a bar of 0.45 and 1.44 for predicting no change", "least_change_taken_as_resolved": "1.45 J/m²"}, "contact potential": {"bar": "missed, with an error in a change of 0.41 eV, against a bar of 0.30 and 0.82 for predicting no change", "least_change_taken_as_resolved": "0.45 eV"}}}, "warnings": ["Only those faces of Hf₃Ge that have small cells were tried, so it may have one of lower energy.", "Nothing tests how far the two crystals would react in time, or whether this interface could be grown. Other faces, endings or oxygen contents can give very different values."], "substrate": {"formula": "Hf3Ge", "space_group": "P4_2/n", "lattice_lengths_A": [10.888, 10.888, 5.394], "face": "(110)", "cells_in_the_ending": 1, "outer_planes_before_relaxing": "Hf₄, Hf₄ at 0.5 Å, Hf₂ at 1.7 Å, Ge₂ at 2.2 Å", "on_the_relaxed_bare_face": "each element's outermost atom lies at a depth of 0.0 Å for Hf and 2.3 Å for Ge", "bare_work_function_eV": 3.91}, "film": {"formula": "Ti2AlC", "space_group": "P6_3/mmc", "lattice_lengths_A": [3.052, 3.052, 13.682], "face": "(0001)", "cells_in_the_ending": 1, "outer_planes_before_relaxing": "Ti, C at 1.1 Å, Ti at 2.3 Å", "on_the_relaxed_bare_face": "each element's outermost atom lies at a depth of 0.0 Å for Ti, 1.1 Å for C and 4.5 Å for Al", "note": "The lattice lengths are the unstrained crystal's, and the bare levels the strained film's.", "bare_work_function_eV": 4.8}, "fit": "10 cells of Ti₂AlC(0001) on 1 of Hf₃Ge(110), with [1-100] along [001], in 83.0 Å² and 144 atoms; the film is strained by +2.0% and +0.9% in the plane and −0.7% along its normal", "values": {"work_of_separation_J_per_m2": 3.85, "shortest_distance_across_A": 2.88, "contact_potential_eV": 0.89}, "standard_errors": {}, "definitions": {"work_of_separation_J_per_m2": "The energy to part the interface into two relaxed slabs, with the film still strained.", "shortest_distance_across_A": "The shortest distance between an atom of the substrate and one of the film.", "contact_potential_eV": "The film's work function less the substrate's, on the bare faces that join."}, "search": ["the learned potential PET-MAD, with D3's dispersion, relaxed 48 placings of 6 pairs of endings, and has a work of separation of 4.46 J/m² for this one", "Hf₃Ge ends, before relaxing and in one cell of its face, in Hf₄, Hf₄ at 0.5 Å, Hf₂ at 1.7 Å, Ge₂ at 2.2 Å", "Ti₂AlC ends, before relaxing and in one cell of its face, in Ti, C at 1.1 Å, Ti at 2.3 Å"], "other_endings": ["in the same DFT with Ti₂AlC ending in Al, Ti at 2.3 Å, which ranks 0.12 J/m² behind: contact potential +0.42 eV and work of separation 3.72 J/m², with a bare work function of 4.33 eV for Ti₂AlC and Al–Hf nearest across (its joined cell's furthest atom, of Al, moved 1.00 Å)", "in the same DFT with Hf₃Ge ending in Hf₄, Hf₂Ge₂ at 0.5 Å, Ge₂ at 1.1 Å, Hf₂ at 1.6 Å, which ranks 0.20 J/m² behind: contact potential +1.23 eV and work of separation 3.57 J/m², with a bare work function of 3.57 eV for Hf₃Ge and Ti–Hf nearest across (its joined cell's furthest atom, of Hf, moved 0.49 Å)"], "bonding": "shortest distance across 2.88 Å (Ti–Hf, the film's atom first); contacts within 1.17 times their covalent radii and 0.7 Å of both atoms' shortest: Ti–Hf 28.9 per nm² at 2.88–3.26 Å", "structure": {"cell_A": [[5.394, 0.0, 0.0], [0.0, 15.397, 0.0], [0.0, 0.0, 40.96]], "symbols": "Hf Hf Ge Ge Hf Hf Ge Ge Hf Hf Hf Hf Hf Hf Hf Hf Ge Ge Hf Hf Ge Ge Hf Hf Hf Hf Hf Hf Hf Hf Hf Hf Hf Hf Ge Ge Hf Hf Ge Ge Hf Hf Hf Hf Hf Hf Hf Hf Ge Ge Hf Hf Ge Ge Hf Hf Hf Hf Hf Hf Hf Hf Hf Hf Al Ti C Ti Al Ti C Ti Al Ti C Ti Al Ti C Ti Al Ti C Ti Al Ti C Ti Al Ti C Ti Al Ti C Ti Al Ti C Ti Al Ti C Ti Al Ti C Ti Al Ti C Ti Al Ti C Ti Al Ti C Ti Al Ti C Ti Al Ti C Ti Al Ti C Ti Al Ti C Ti Al Ti C Ti Al Ti C Ti", "substrate_atoms": 64, "positions_from_the_learned_potential_A": [[5.31, 3.61, 6.82], [2.78, 11.31, 6.82], [3.96, 1.28, 7.03], [4.13, 8.98, 7.04], [1.29, 0.91, 7.65], [1.4, 8.61, 7.65], [1.28, 5.86, 7.61], [1.41, 13.56, 7.6], [4.02, 6.43, 8.04], [4.07, 14.13, 8.04], [2.7, 3.6, 8.26], [5.39, 11.29, 8.26], [0.02, 4.12, 9.75], [2.67, 11.82, 9.75], [4.2, 1.31, 9.84], [3.89, 9.01, 9.84], [1.54, 1.88, 10.23], [1.16, 9.58, 10.23], [1.5, 6.84, 10.23], [1.2, 14.54, 10.23], [4.23, 6.46, 10.83], [3.86, 14.15, 10.83], [2.84, 4.04, 11.39], [5.26, 11.74, 11.39], [2.72, 0.79, 12.55], [5.37, 8.48, 12.55], [0.14, 2.39, 12.63], [2.56, 10.09, 12.63], [2.56, 13.01, 13.0], [0.14, 5.31, 13.0], [5.37, 14.61, 13.08], [2.72, 6.91, 13.08], [5.25, 11.36, 14.27], [2.84, 3.66, 14.27], [3.85, 8.95, 14.78], [4.24, 1.25, 14.78], [1.2, 8.57, 15.37], [1.5, 0.87, 15.37], [1.16, 13.51, 15.41], [1.54, 5.81, 15.41], [3.88, 14.11, 15.73], [4.21, 6.41, 15.74], [2.67, 11.28, 15.9], [0.02, 3.58, 15.9], [0.0, 11.79, 17.5], [2.7, 4.08, 17.49], [4.18, 8.98, 17.54], [3.91, 1.28, 17.55], [1.55, 9.6, 17.95], [1.15, 1.89, 17.95], [1.5, 14.5, 17.92], [1.21, 6.81, 17.92], [4.21, 14.09, 18.43], [3.9, 6.4, 18.44], [2.83, 11.66, 19.4], [5.28, 3.96, 19.41], [2.72, 8.44, 20.32], [0.02, 0.76, 20.33], [5.36, 10.06, 20.26], [2.69, 2.37, 20.25], [2.46, 5.35, 20.45], [0.21, 13.03, 20.45], [0.01, 7.03, 20.61], [2.75, 14.69, 20.62], [5.39, 0.81, 34.14], [4.47, 2.35, 31.93], [3.58, 0.81, 30.78], [5.37, 0.81, 29.64], [4.47, 2.35, 27.41], [5.37, 0.82, 25.18], [3.59, 0.82, 24.04], [4.45, 2.34, 22.85], [5.39, 3.89, 34.14], [4.47, 5.43, 31.93], [3.58, 3.89, 30.78], [5.37, 3.89, 29.64], [4.47, 5.43, 27.41], [5.35, 3.89, 25.15], [3.56, 3.88, 24.01], [4.47, 5.42, 22.87], [2.69, 2.35, 34.14], [1.78, 3.89, 31.93], [0.88, 2.35, 30.78], [2.68, 2.35, 29.64], [1.77, 3.89, 27.41], [2.68, 2.35, 25.16], [0.86, 2.35, 24.02], [1.74, 3.88, 22.88], [5.39, 6.97, 34.14], [4.47, 8.51, 31.93], [3.58, 6.97, 30.78], [5.37, 6.97, 29.64], [4.47, 8.51, 27.41], [5.38, 6.97, 25.17], [3.59, 6.96, 24.05], [4.47, 8.52, 22.91], [2.69, 5.43, 34.14], [1.78, 6.97, 31.93], [0.88, 5.43, 30.78], [2.68, 5.43, 29.64], [1.77, 6.97, 27.41], [2.67, 5.42, 25.17], [0.87, 5.43, 24.05], [1.8, 6.98, 22.93], [5.39, 10.05, 34.14], [4.47, 11.59, 31.93], [3.58, 10.05, 30.78], [5.37, 10.05, 29.64], [4.47, 11.59, 27.41], [5.37, 10.05, 25.15], [3.56, 10.06, 24.01], [4.45, 11.6, 22.86], [2.69, 8.51, 34.14], [1.78, 10.05, 31.93], [0.88, 8.51, 30.78], [2.68, 8.51, 29.64], [1.77, 10.05, 27.41], [2.67, 8.52, 25.16], [0.88, 8.53, 24.04], [1.75, 10.06, 22.82], [5.39, 13.13, 34.14], [4.47, 14.67, 31.93], [3.58, 13.13, 30.78], [5.37, 13.13, 29.64], [4.47, 14.67, 27.41], [5.38, 13.12, 25.18], [3.59, 13.13, 24.05], [4.53, 14.67, 22.92], [2.69, 11.59, 34.14], [1.78, 13.13, 31.93], [0.88, 11.59, 30.78], [2.68, 11.59, 29.64], [1.77, 13.13, 27.41], [2.67, 11.58, 25.15], [0.86, 11.58, 24.02], [1.8, 13.13, 22.93], [2.69, 14.67, 34.14], [1.78, 0.81, 31.93], [0.88, 14.67, 30.78], [2.68, 14.67, 29.64], [1.77, 0.81, 27.41], [2.69, 14.67, 25.19], [0.9, 14.66, 24.08], [1.78, 0.81, 22.91]], "relaxed_positions_A": [[5.31, 3.61, 6.82], [2.78, 11.31, 6.82], [3.96, 1.28, 7.03], [4.13, 8.98, 7.04], [1.29, 0.91, 7.65], [1.4, 8.61, 7.65], [1.28, 5.86, 7.61], [1.41, 13.56, 7.6], [4.02, 6.43, 8.04], [4.07, 14.13, 8.04], [2.7, 3.6, 8.26], [5.39, 11.29, 8.26], [0.02, 4.12, 9.75], [2.67, 11.82, 9.75], [4.2, 1.31, 9.84], [3.89, 9.01, 9.84], [1.54, 1.88, 10.23], [1.16, 9.58, 10.23], [1.5, 6.84, 10.23], [1.2, 14.54, 10.23], [4.23, 6.46, 10.83], [3.86, 14.15, 10.83], [2.84, 4.04, 11.39], [5.26, 11.74, 11.39], [2.72, 0.79, 12.55], [5.37, 8.48, 12.55], [0.14, 2.39, 12.63], [2.56, 10.09, 12.63], [2.56, 13.01, 13.0], [0.14, 5.31, 13.0], [5.37, 14.61, 13.08], [2.72, 6.91, 13.08], [5.25, 11.36, 14.27], [2.84, 3.66, 14.27], [3.85, 8.95, 14.78], [4.24, 1.25, 14.78], [1.2, 8.57, 15.37], [1.5, 0.87, 15.37], [1.16, 13.51, 15.41], [1.54, 5.81, 15.41], [3.89, 14.1, 15.74], [4.2, 6.4, 15.74], [2.67, 11.28, 15.88], [0.03, 3.57, 15.88], [0.01, 11.79, 17.48], [2.71, 4.09, 17.46], [4.17, 8.99, 17.56], [3.94, 1.29, 17.56], [1.54, 9.58, 17.96], [1.17, 1.89, 17.95], [1.52, 14.49, 17.95], [1.2, 6.79, 17.94], [4.22, 14.11, 18.46], [3.88, 6.41, 18.46], [2.84, 11.66, 19.35], [5.24, 3.97, 19.35], [2.72, 8.41, 20.32], [0.06, 0.73, 20.33], [5.35, 10.05, 20.25], [2.72, 2.35, 20.24], [2.4, 5.34, 20.43], [0.27, 13.03, 20.44], [0.0, 7.06, 20.62], [2.76, 14.75, 20.66], [5.36, 0.82, 34.22], [4.45, 2.36, 32.0], [3.55, 0.82, 30.85], [5.35, 0.82, 29.71], [4.44, 2.36, 27.48], [5.35, 0.83, 25.22], [3.57, 0.82, 24.11], [4.42, 2.34, 22.87], [5.36, 3.9, 34.22], [4.45, 5.44, 32.0], [3.55, 3.9, 30.85], [5.35, 3.9, 29.71], [4.44, 5.44, 27.48], [5.33, 3.9, 25.18], [3.54, 3.9, 24.05], [4.43, 5.44, 22.87], [2.66, 2.36, 34.22], [1.75, 3.9, 32.0], [0.85, 2.36, 30.85], [2.65, 2.36, 29.71], [1.75, 3.9, 27.48], [2.65, 2.37, 25.21], [0.84, 2.36, 24.06], [1.72, 3.89, 22.91], [5.36, 6.98, 34.22], [4.45, 8.52, 32.0], [3.55, 6.98, 30.85], [5.35, 6.98, 29.71], [4.44, 8.52, 27.48], [5.35, 6.97, 25.22], [3.56, 6.98, 24.12], [4.46, 8.52, 22.94], [2.66, 5.44, 34.22], [1.75, 6.98, 32.0], [0.85, 5.44, 30.85], [2.65, 5.44, 29.71], [1.75, 6.98, 27.48], [2.65, 5.43, 25.21], [0.84, 5.44, 24.09], [1.79, 6.99, 22.94], [5.36, 10.06, 34.22], [4.45, 11.6, 32.0], [3.55, 10.06, 30.85], [5.35, 10.06, 29.71], [4.44, 11.6, 27.48], [5.35, 10.07, 25.2], [3.54, 10.07, 24.05], [4.45, 11.6, 22.88], [2.66, 8.52, 34.22], [1.75, 10.06, 32.0], [0.85, 8.52, 30.85], [2.65, 8.52, 29.71], [1.75, 10.06, 27.48], [2.66, 8.53, 25.21], [0.86, 8.52, 24.1], [1.72, 10.05, 22.85], [5.36, 13.14, 34.22], [4.45, 14.68, 32.0], [3.55, 13.14, 30.85], [5.35, 13.14, 29.71], [4.44, 14.68, 27.48], [5.36, 13.12, 25.22], [3.57, 13.13, 24.08], [4.52, 14.69, 22.94], [2.66, 11.6, 34.22], [1.75, 13.14, 32.0], [0.85, 11.6, 30.85], [2.65, 11.6, 29.71], [1.75, 13.14, 27.48], [2.65, 11.59, 25.19], [0.86, 11.59, 24.06], [1.77, 13.15, 22.95], [2.66, 14.68, 34.22], [1.75, 0.82, 32.0], [0.85, 14.68, 30.85], [2.65, 14.68, 29.71], [1.75, 0.82, 27.48], [2.68, 14.68, 25.24], [0.88, 14.68, 24.15], [1.77, 0.82, 22.96]], "largest_force_eV_per_A": 0.037}, "run_times": ["structure search with the learned potential PET-MAD and D3 (144 atoms): 342 s on 16 vCPUs (AMD EPYC).", "r²SCAN+rVV10 relaxation of a slab in our DFT code, 7 runs (64 to 144 atoms): 74 to 1,091 s each on 16 vCPUs (AMD EPYC, Intel Xeon).", "r²SCAN+rVV10 single point of a slab in our DFT code, 7 runs (64 to 144 atoms): 61 to 446 s each on 16 vCPUs (AMD EPYC)."]}